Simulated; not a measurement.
{"film": "amorphous Al₃O₃N", "guest": "Nb", "charge": "+3", "method": "Plane-wave PAW DFT in our DFT code, at Γ, in fixed periodic cells with one added atom of the guest. Many starts were proposed by a learned potential, and r²SCAN found every structure here, with a cutoff of 330 eV, coarse grids and a held total spin. Energies are single points at those structures, with a free spin and the program's search for lower electronic states, in r²SCAN, r²SCAN+rVV10 and PBEsol at 570 eV, and in HSE06 and DD-PBE0 at 510 eV. (The cutoffs are smooth, and the program's warnings quote their upper ends, 10% higher.) Another method may prefer another site, spin or path than r²SCAN's. DD-PBE0 is PBE0 with 1/ε∞ of exact exchange, here 0.31. A full shell with a wide gap was tested for a magnetic state only in r²SCAN. There is no spin–orbit coupling, and no thermal or zero-point term. A cell's highest filled and lowest empty Kohn–Sham levels are given where they lie at the guest, shifted for its images, which can put them outside the gap.", "cells": "The film is modelled by 6 periodic cells, with no surface, which were chosen from 12 for a low energy and a wide gap. First the learned potential PET-MAD-S 1.6 quenched them from the melt at a median rate of about 60 K/ps, with springs to keep hot anions from pairing. r²SCAN, in an earlier build of our DFT code, then aged each by keeping whichever of over 100 local disturbances lowered it, and r²SCAN+rVV10 relaxed it to zero stress. This record uses 2 of them.", "check_against_measurements": "This film and charge haven't been checked. In the method's main check, which it missed, singly charged ions' barriers in SiO₂ and As₂Se₃ were about a quarter too low. Six looser comparisons were from 56% too low to 31% too high, and four disputed or doubtful measurements were missed by factors of 2 to 9.", "known_errors": "Cells' barriers scatter by a median 21% of their mean. A missed chain leaves a barrier too high, and a missed site too low. Searched twice as hard from another seed, 11 barriers under 2.8 eV moved by a mean of 7% (37% at worst). Higher ones are usually too high: 11 moved by a mean of 12% (39% at worst), mostly downwards. The RPA, at r²SCAN's structures, differed from 113 full shells' barriers by a mean of 4%, and VASP's r²SCAN from 14 barriers by 1%. In cells four times as large, 9 barriers at charge +1 moved by a mean of 1.4%, and 3 other saddles weren't found again. Real films have rarer and deeper traps, and other defects, than a few small cells do.", "film_alone": {"atoms_in_a_cell": {"Al": 48, "N": 16, "O": 48}, "density_g_per_cm3": 3.19, "r²SCAN_permittivity_at_Γ_as_a_median_of_three_cells": {"static": 8.93, "optical": 3.19}, "gap_at_Γ_eV": {"r²SCAN": 3.8, "r²SCAN+rVV10": 3.74, "PBEsol": 3.14, "HSE06": 4.7, "DD-PBE0": 5.99}}, "definitions": "A cell's barrier is the highest top on the lowest chain of hops found that takes the guest from its lowest site to a site at least 10 Å away, and counts from the lowest site. The search, in r²SCAN, pulled the guest from the low sites in many directions, ran elastic bands between some of them, converged the saddles that mattered, and relaxed to both sides of each. The other methods were run only at the first site and r²SCAN's one or two highest tops, so they can miss their own highest. It's that atom's own barrier, with no field and no other defect. The charge is the whole cell's, and the barrier has no correction for its images. The film's strain energy is that of its atoms as they stand, with the guest taken away, over the untouched film. Its lasting change compares the last site with the first, each emptied and relaxed. Two of the film's atoms count as bonded up to 0.33 Å over their covalent radii's sum, unless both are Si, Ge, B or P and they share two or more N, O or C neighbours. A bond is listed as broken or made only if their distance also changes by over 0.5 Å, and a metal's contacts with metals, Si or Ge aren't listed.", "this_charge's_mean_energy_over_the_stablest_at_mid-gap_eV": {"r²SCAN": 0.0, "HSE06": 0.0}, "methods_spread_percent_of_r²SCAN's": 9, "methods_agree_on_the_cells'_order": true, "rates": {"about": "log₁₀ of the rate a second of such a move, from each method's mean barrier, with an assumed prefactor of 10¹³ a second, no field, and the film and the charge unchanged. An error of 0.2 eV is 1.5 powers of ten at 400 °C.", "100 °C": {"r²SCAN": -48.2, "r²SCAN+rVV10": -48.6, "PBEsol": -42.8, "HSE06": -46.3, "DD-PBE0": -46.8, "r²SCAN's_slowest_and_fastest_cells": [-52.2, -44.2]}, "400 °C": {"r²SCAN": -20.9, "r²SCAN+rVV10": -21.1, "PBEsol": -17.9, "HSE06": -19.9, "DD-PBE0": -20.2, "r²SCAN's_slowest_and_fastest_cells": [-23.2, -18.7]}}, "by_cell": {"cell 2": {"search": "9 paths that a learned potential proposed, 308 pulls and 14 bands met 162 sites and 44 converged saddles, in 13,691 force calls, of which the last 5,052 gained little or nothing.", "r²SCAN": {"lowest_site": {"film's_bonds_changed": {"broken": {"Al–O": 7, "Al–N": 1}, "made": {"Al–O": 6}}, "neighbours_Å": "O 2.04, O 2.12, N 2.16, O 2.24, O 2.31, O 2.59", "guest's_Bader_charge_e": 1.98, "cell's_moment_μB": 2.0, "guest's_Hirshfeld_moment_μB": 1.54, "highest_filled_level": {"over_the_film's_valence_edge_eV": 1.28, "share_on_the_guest": 0.7}, "film's_strain_energy_eV": 6.05}, "highest_top": {"distance_from_the_lowest_site_Å": 7.4, "film's_bonds_changed_since_then": {"broken": {"Al–O": 10}, "made": {"Al–O": 9, "Al–N": 1}}, "neighbours_Å": "O 1.83, O 1.97, O 2.14, O 2.18, Al 2.52, Al 3.24", "guest's_Bader_charge_e": 1.87, "cell's_moment_μB": 2.0, "guest's_Hirshfeld_moment_μB": 1.43, "highest_filled_level": {"over_the_film's_valence_edge_eV": 0.81, "share_on_the_guest": 0.55}, "lowest_empty_level": {"over_the_film's_valence_edge_eV": 2.3, "share_on_the_guest": 0.31}, "film's_strain_energy_eV": 9.42}, "hops": [{"top_eV": 2.69, "next_site_eV": 1.47, "neighbours_there_Å": "O 2.02, O 2.02, O 2.15, O 2.19, O 2.23, O 2.27", "guest_moves_Å": 2.2, "film's_largest_move_Å": 1.4, "lesser_sites_passed": 3}, {"top_eV": 3.79, "neighbours_at_the_top_Å": "O 1.92, O 2.10, N 2.21, O 2.24", "next_site_eV": 1.54, "neighbours_there_Å": "O 2.09, N 2.13, O 2.16, O 2.27, O 2.38, O 2.75, N 2.93", "guest_moves_Å": 5.4, "film's_largest_move_Å": 1.1, "lesser_sites_passed": 7}, {"top_eV": 3.67, "top_is": "the highest point of a pull or a band, as no saddle converged", "neighbours_at_the_top_Å": "O 1.94, O 1.96, O 2.11, O 2.42, N 2.48, O 2.48, Al 2.81, O 2.82", "next_site_eV": 2.44, "neighbours_there_Å": "O 1.98, O 2.01, O 2.02, O 2.24, O 2.26, O 2.39, Al 2.72", "guest_moves_Å": 4.1, "film's_largest_move_Å": 1.2, "lesser_sites_passed": 5}, {"top_eV": 3.59, "top_is": "the highest point of a pull or a band, as no saddle converged", "neighbours_at_the_top_Å": "O 1.98, O 2.07, O 2.11, O 2.20, O 2.31, O 2.33, Al 2.61, N 2.76, O 2.84", "next_site_eV": 2.33, "neighbours_there_Å": "O 1.97, O 2.02, O 2.03, O 2.22, O 2.25, O 2.44, Al 2.70", "guest_moves_Å": 0.1, "film's_largest_move_Å": 0.8}, {"top_eV": 4.83, "neighbours_at_the_top_Å": "O 1.83, O 1.97, O 2.14, O 2.18, Al 2.52, Al 3.24", "next_site_eV": 1.47, "neighbours_there_Å": "O 2.02, O 2.02, O 2.15, O 2.19, O 2.23, O 2.27", "guest_moves_Å": 2.7, "film's_largest_move_Å": 1.0, "lesser_sites_passed": 2}, {"top_eV": 2.69, "next_site_eV": 0.0, "neighbours_there_Å": "O 2.04, O 2.12, N 2.16, O 2.24, O 2.31, O 2.59", "guest_moves_Å": 2.2, "film's_largest_move_Å": 1.4, "lesser_sites_passed": 3}], "film's_bonds_changed_at_the_end": "none", "lasting_change_in_the_film_eV": 0.0}}}, "doubts": ["Some of these results are doubtful; see the notes after them."], "notes_on_the_results": {"doubts": ["The search in cell 1 was still finding lower chains or sites near its end."]}, "run_times": ["further relaxations at one charge, in r²SCAN at the searches' cutoff, in our DFT code, 2 runs (113 atoms): 99 to 107 s each on one H100.", "a stretch of the search for hops, in r²SCAN at the searches' cutoff, in our DFT code, 5 runs (113 atoms): 644 to 1,692 s each on one H100.", "searches for saddles and their ends with a learned potential, and not DFT, 4 runs (113 atoms): 638 to 701 s each on one shared H100.", "saddles from proposed paths, in r²SCAN at the searches' cutoff, in our DFT code, 2 runs (113 atoms): 295 to 486 s each on one H100.", "bands that could complete a lower chain, in r²SCAN at the searches' cutoff, in our DFT code (113 atoms): 40 s on one H100.", "single points in r²SCAN, with the search for lower states, in our DFT code, 8 runs (112 to 113 atoms): 72 to 1,479 s each on 8 vCPUs (AMD EPYC 9755).", "single points in r²SCAN, then r²SCAN+rVV10, then PBEsol, with the search for lower states, in our DFT code, 4 runs (113 atoms): 193 to 312 s each on 8 vCPUs (AMD EPYC 9755).", "single points in HSE06, then DD-PBE0, with the search for lower states, in our DFT code, 4 runs (113 atoms): 28 to 49 s each on one H100.", "relaxations of the film with the guest taken out, in r²SCAN at the searches' cutoff, in our DFT code, 2 runs (112 atoms): 161 to 461 s each on 4 vCPUs (AMD EPYC 9755)."]}